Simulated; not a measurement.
{"formula": "Y2NS", "space_group": "R-3m", "property": "Bader charges", "method": {"name": "r²SCAN, with Bader's analysis of the density", "program": "our DFT code", "known_error": "In our tests on over 100 crystals, our DFT code's and VASP's mean charges of an element differed by 0.01 e in the median, and by about 0.3 e at most, in perchlorates, where our DFT code's match a calculation with all the electrons."}, "notes": ["A Bader charge is not an oxidation state: in a salt it's usually smaller, and in an alloy it also counts how the atoms share the space.", "Our own script averages the atoms' charges, and gives any maximum of the density on a bond between two like atoms of a non-metal or metalloid to those atoms.", "Electrons between the atoms, as in an electride, count as an atom's unless the density has a maximum there."], "values": {"mean_charges_e": {"Y": 1.81, "N": -2.07, "S": -1.55}, "mean_basin_volumes_Å3": {"Y": 14.2, "N": 17.2, "S": 25.2}}, "structure": {"cell": {"a": 3.626, "c": 18.68}, "sites": [["Y", "6c", 0, 0, 0.2636], ["N", "3a", 0, 0, 0], ["S", "3b", 0, 0, 0.5]], "relaxed_in": "r²SCAN", "starting_structure": "a calculated one from the Alexandria database"}, "ground_state": {"method": "r²SCAN", "program": "our DFT code", "energy_above_hull_meV_per_atom": 9, "magnetic_order": "none"}, "run_times": {"this_property": ["Our DFT code, r²SCAN single point with Bader charges (4 atoms, 2,916 k-points): 21 s on 4 vCPUs (AMD EPYC)."]}}